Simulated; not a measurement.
{"formula": "Sr4SnO6", "space_group": "R-3c", "property": "refractive index and optical absorption", "method": {"name": "r²SCAN by independent particles, moved to HSE06's gap, without excitons, local fields, phonons or spin–orbit coupling", "program": "dft", "known_error": "In our tests on 54 crystals with direct gaps over 1.2 eV, it missed the refractive index measured below the gap by 3% on average, while Abbe numbers were about a quarter too high, and absorption near the edge was often only half the measured."}, "notes": ["The remaining notes are on the crystal's structure and ground state.", "The gap in r²SCAN is typically 20 to 30% too narrow, by our tests."], "values": {"refractive_index_at_long_wavelengths": 1.86, "electronic_permittivity": 3.47, "refractive_index_at_589_nm": 1.89, "refractive_index_at_589_nm_by_polarisation": {"across c": 1.89, "along c": 1.91}, "birefringence_at_long_wavelengths": 0.022, "birefringence_at_589_nm": 0.023, "abbe_number": 39, "onset_of_direct_absorption_at_1_per_μm_eV": 4.86, "onset_above_band_gap_eV": 0.17, "onset_of_direct_absorption_at_10_per_μm_eV": 5.71, "direct_absorption_at_589_nm_per_μm": 0, "efficiency_of_an_ideal_solar_cell_0.5_μm_thick_by_direct_absorption_percent": 0.0}, "structure": {"cell": {"a": 9.895, "c": 12.044}, "sites": [["Sr", "6a", 0, 0, 0.25], ["Sr", "18e", 0.3597, 0, 0.25], ["Sn", "6b", 0, 0, 0], ["O", "36f", 0.0275, 0.1851, 0.3987]], "relaxed_in": "r²SCAN", "starting_structure": "a calculated one from the Alexandria database"}, "ground_state": {"method": "r²SCAN", "program": "dft", "energy_above_hull_meV_per_atom": 25, "magnetic_order": "none"}, "notes_on_the_results": {"notes": ["Every transition is moved up by 0.97 eV, which makes the least direct gap 4.72 eV, as in HSE06. The band gap in HSE06 is 4.69 eV, and without phonons nothing is absorbed between the two.", "The transition across r²SCAN's least direct gap, at Γ, is allowed: its Kane energy 2|p|²/m is 1.30 eV, as a mean over polarisations (0.00 across c and 3.9 along c).", "Some polarisation reaches 1 per μm at 4.75 eV, and at 4.89 eV all of them do, a spread of 0.14 eV. By axis, it is first reached at 4.89 eV across c and 4.75 eV along c.", "Up to 12 eV, the mean ε₂, smoothed, has peaks of 3.0 at 7.0 eV and 4.9 at 8.9 eV.", "The onsets share the error of HSE06's gap. In our tests on crystals other than halides to which it gave 4 to 6 eV, HSE06 missed 14 measured band gaps by 0.4 eV on average, nearly always too narrow, and 28 edges of absorption by as much, either way."]}, "run_times": {"this_property": ["HSE06 single point with band energies (22 atoms, 3×3×3 k-mesh, bands at 3 k-points): 28 s on 16 vCPUs (AMD EPYC).", "r²SCAN single point with independent-particle optics, 2 runs (22 atoms, 54 k-points): 20 s (1 k-point for the optics, 80 empty bands) and 15 min (111 empty bands) on 4 vCPUs (AMD EPYC).", "Together these used 68 vCPU-minutes."]}}